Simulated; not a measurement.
{"formula": "Ba2SrO3", "space_group": "P-3m1", "property": "surface energy and band edges", "of": {"face": "(1 0 -1 1)", "terminations": ["half a plane of Ba, with O at 0.50 Å and Ba at 1.00 Å beneath it as cut", "half a plane of Ba, with O at 0.50 Å and Sr at 1.06 Å beneath it as cut"]}, "method": {"name": "r²SCAN on a slab, with HSE06 for the band edges that are marked so", "program": "dft", "known_error": "In our tests on ten faces, ionisation energies were on average 0.4 eV off in HSE06 and 0.8 in r²SCAN, and up to 1.1 and 1.7 too low (MgO), and seven faces' affinities 0.3 and 0.4 eV off on average, and up to 0.9 and 1.2; the surface energy is untested."}, "notes": ["The cut leaves half of one plane on each side, and a face that ends in a whole plane can have very different values.", "The cut breaks 13.1 Ba–O (2.74 to 2.75 Å) and 5.2 Sr–O (2.64 Å) bonds per nm², for the two new faces together.", "The slab's two sides differ, so its energy and stress are their means, and any pair of numbers is in the order of the terminations.", "The slab is bare and stoichiometric. A learned potential (PET-OMat) chose its cut and starting positions, from which r²SCAN relaxed it, with its middle held. A reconstruction may have been missed.", "The remaining notes are on the crystal's structure and ground state.", "The gap in r²SCAN is typically 20 to 30% too narrow, by our tests."], "values": {"mean_surface_energy_J_per_m2": 0.61, "ionisation_energy_eV": [2.96, 3.13], "electron_affinity_eV": [0.19, 0.36], "ionisation_energy_hse06_eV": [3.55, 3.72], "electron_affinity_hse06_eV": [-0.18, -0.02], "mean_tensile_surface_stress_averaged_over_directions_N_per_m": 1.0, "outer_atoms_move_out_from_slab_middle_A": [{"Ba": 0.15}, {"Ba": 0.15}]}, "structure": {"cell": {"a": 3.822, "c": 9.419}, "sites": [["Ba", "2d", "1/3", "2/3", 0.3265], ["Sr", "1a", 0, 0, 0], ["O", "1b", 0, 0, 0.5], ["O", "2d", "1/3", "2/3", 0.8467]], "relaxed_in": "r²SCAN", "starting_structure": "a calculated one from the Open Quantum Materials Database", "slab": {"atoms": 84, "thickness_A": 21.9, "surface_cell": {"a": 7.64, "b": 10.16, "gamma": 79.2}}}, "ground_state": {"method": "r²SCAN", "program": "dft", "energy_above_hull_meV_per_atom": 21, "magnetic_order": "none"}, "notes_on_the_results": {"notes": ["Another cut of this face gives 0.66 J/m²."]}, "run_times": {"this_property": ["The learned potential PET-OMat, first guess at the structure, which DFT may not use (6 atoms): 15 s on 4 vCPUs (AMD EPYC).", "The learned potential PET-OMat, screening and relaxations of candidate slabs, 3 runs (at most 128 atoms): from 43 s (1 face) to 3.5 min (14 faces) on 16 vCPUs (AMD EPYC), summing to 5.1 min.", "r²SCAN relaxation in a fixed cell, 8 runs (cell with vacuum): from 16 s (30 atoms, 10 k-points, 5 steps) to 78 s (84 atoms, 6 k-points, 6 steps) on 16 vCPUs (AMD EPYC), summing to 5.2 min.", "r²SCAN single point, 6 runs: from 8 s (6 atoms, 144 k-points) to 34 s (30 atoms, 8 k-points, cell with vacuum) on 4 vCPUs (AMD EPYC), summing to 1.9 min.", "r²SCAN single point, 10 runs (cell with vacuum): from 11 s (30 atoms, 18 k-points) to 61 s (84 atoms, 6 k-points) on 16 vCPUs (AMD EPYC), summing to 4.7 min.", "r²SCAN single point with band energies, 4 runs (cell with vacuum): from 36 s (42 atoms, 12 k-points, bands at 21 k-points) to 1.9 min (84 atoms, 6 k-points, bands at 17 k-points) on 16 vCPUs (AMD EPYC), summing to 4.7 min.", "r²SCAN single point with band energies (6 atoms, 72 k-points, bands at 1 k-point): 5 s on 4 vCPUs (AMD EPYC).", "HSE06 single point (6 atoms, 72 k-points): 5 s on 16 vCPUs (AMD EPYC).", "HSE06 single point, 4 runs (cell with vacuum): from 43 s (30 atoms, 8 k-points) to 1.7 min (60 atoms, 4 k-points) on 16 vCPUs (AMD EPYC), summing to 4.9 min.", "Together these used 6.7 vCPU-hours.", "These runs were for 4 cuts of its faces together."]}}